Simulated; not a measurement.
{"formula": "LiCaLaS3", "space_group": "Pnma", "property": "spin–orbit splittings at the band edges", "method": {"name": "r²SCAN with spin–orbit coupling", "program": "dft", "known_error": "In our tests on 11 semiconductors with no atom heavier than tellurium, r²SCAN's split-off energies were typically 5% under the measured ones (in Carrier and Wei, arXiv:cond-mat/0403409), while its gaps are usually too narrow, and its spin splittings have had only one test against measurement (Sakano et al., arXiv:1205.3005)."}, "notes": ["The bands, and so the gap, were made self-consistent with spin–orbit coupling, with no atom moved.", "The crystal has an inversion, which with time reversal keeps every level twofold, so no band's spins are split.", "The remaining notes are on the crystal's structure and ground state.", "The gap in r²SCAN is typically 20 to 30% too narrow, by our tests."], "structure": {"cell": {"a": 11.211, "b": 4.083, "c": 11.458}, "sites": [["Li", "4c", 0.2503, 0.25, 0.2116], ["Ca", "4c", 0.3314, 0.25, 0.4874], ["La", "4c", 0.4884, 0.25, 0.82], ["S", "4c", 0.0556, 0.25, 0.1351], ["S", "4c", 0.2205, 0.25, 0.8133], ["S", "4c", 0.3826, 0.25, 0.0574]], "relaxed_in": "r²SCAN", "starting_structure": "a calculated one from the Open Quantum Materials Database"}, "values": {"r²SCAN_gap_without_the_coupling_eV": 2.25, "r²SCAN_gap_with_the_coupling_eV": 2.24, "valence_top_at": "Γ", "conduction_bottom_at": "Γ", "valence_spin_splitting_meV": 0, "valence_spin_splitting_coefficient_α_eV_Å": 0, "conduction_spin_splitting_meV": 0, "conduction_spin_splitting_coefficient_α_eV_Å": 0}, "ground_state": {"method": "r²SCAN", "program": "dft", "energy_above_hull_meV_per_atom": 49, "magnetic_order": "none"}, "notes_on_the_results": {"notes": ["Without the coupling, neither edge is a threefold level that lies clear of the other bands, so no split-off energy is given."]}, "run_times": {"this_property": ["r²SCAN+SOC single point with band energies (24 atoms, 20 k-points, with a search for the band edges over many further k-points): 28 s on 16 vCPUs (Intel Xeon)."]}}